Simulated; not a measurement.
{"reaction": "[InH2(OEt)]2 → 2 InH2(OEt)", "what": "Splitting the dimer of ethoxodihydridoindium, in the gas", "ligands": {"OEt": "ethoxo"}, "about": "Each species is calculated as one uncharged molecule in vacuum, in its lowest form found, whatever its form in a real solid, liquid or vapour. Molecules are chosen to fill series, and some have never been made.", "series": ["Splitting the dimer of MH2(OEt), in the gas", "Splitting the dimer of In(OEt)Z2, in the gas", "Splitting the dimer of InH2Z, in the gas"], "method": {"program": "The DFT code, in Gaussian basis sets, with all electrons and scalar relativity (X2C).", "structures": "Shapes, conformers and spins were searched with the learned potential OrbMol-v2. The lowest few of each spin were then relaxed in PBE0-D3(BJ), which also gave the harmonic vibrations. That used x2c-TZVPPall on C and H, and the energies' basis on other atoms.", "energies": "Single points on those structures, each with a search for lower electronic states, in x2c-TZVPPall (quadruple zeta from K on) with added diffuse functions, and with no counterpoise correction. Open shells are unrestricted, and so is a singlet where that lowers it. Each species has the spin that is lowest in ωB97M-V, which is the main method. ωB97M(2) is a double hybrid.", "CCSD(T)": "On restricted Hartree–Fock orbitals, in x2c-TZVPPall, plus MP2's change on going to x2c-QZVPPall with added diffuse functions. Hf to Hg instead have cc-pwCVTZ-PP and cc-pwCVQZ-PP, with core potentials. The valence is correlated, with any shells just under it, and the rest is frozen. It isn't extrapolated to a complete basis.", "thermal_terms": "An ideal gas at 1 bar, of rigid rotors with PBE0-D3(BJ)'s unscaled harmonic vibrations. The entropy of modes under about 100 cm⁻¹ is damped by Grimme's formula. Only one conformer counts, so entropies and free energies of floppy molecules are rough. All the methods share these terms, and the spin–orbit shift.", "charges_and_bond_orders": "Intrinsic charges and spin populations come from the DFT code's own form of intrinsic atomic orbitals, and bond orders are Wiberg–Mayer indices in similar orbitals.", "spin_orbit_coupling": "Its shift is that of self-consistent two-component PBE0, in a triple-zeta basis with spin–orbit core potentials on heavy atoms. A light degenerate radical has its first-order lowering instead, and a free F, Cl or Br atom has its hydride's shift plus that lowering (an atom's from the DFT code's built-in PBE atom)."}, "check_against_measurements": "This reaction counts as unchecked, as the check had too few cases like it. On 20 measured enthalpies of splitting dimers (halides of Li, Na, K, Al, Ga, In, Sn and Fe, and Al2Me6), ωB97M-V is off by a mean of 5 kJ/mol (3.1%), and passes the marks that were set beforehand.", "check_of_the_search": "Of 139 random reactions that were searched again, with 2.5 times the effort and other random starts, 0 of 263 species and 2 of 32 saddles came out over 4 kJ/mol lower. The largest fall in a barrier was 41 kJ/mol (13%). The reaction enthalpies moved by a mean of 0.1 kJ/mol (0.04%). That leaves out 1 whose repeat hadn't ended.", "products_less_reactants": {"enthalpy_at_298_K_kJ_per_mol": {"ωB97M-V": 212.6, "PBE0-D3(BJ)": 201.1, "r²SCAN-D4": 209.2, "ωB97M(2)": 214.0, "CCSD(T)": 215.4}, "agreement": "The 5 values agree on its sign. They span 14 kJ/mol, or 7% of ωB97M-V's.", "its_parts_kJ_per_mol": {"ωB97M-V electronic energy": 220.2, "spin–orbit shift": -0.3, "PBE0-D3(BJ) zero-point energy": -7.9, "heating to 298 K": 0.5}, "PBE0-D3(BJ)_entropy_at_298_K_J_per_mol_K": 205, "ωB97M-V_Gibbs_energy_at_1_bar_kJ_per_mol": {"298 K": 151, "500 K": 108, "700 K": 66}, "D3(BJ)_dispersion's_part_of_PBE0's_value_kJ_per_mol": 17.8}, "ceilings_on_the_rate": {"method": "A rough ceiling, as no path was searched: the equilibrium constant, times the rate at which the two products would rejoin if every collision of hard spheres 5 Å across did so, and at most kT/h. A barrier to rejoining, a change of spin or the need to line up makes the real rate lower, perhaps by powers of ten. It's the forward rate alone, in the high-pressure limit, so a small molecule at a reactor's pressure can be far slower, and a surface far faster. The rates aren't checked against measurements, and an error of 10 kJ/mol changes one 8-fold at 300 °C. The methods share their entropies, whose error can be tenfold too, and isn't in the spread.", "200 °C": {"log10_of_the_rate_per_s": {"ωB97M-V": -3.3, "PBE0-D3(BJ)": -2.0, "r²SCAN-D4": -2.9, "ωB97M(2)": -3.4, "CCSD(T)": -3.6}, "spread_across_methods_in_powers_of_ten": 1.6, "in_ωB97M-V": {"set_by": "the products' parting", "ΔH_kJ_per_mol": 210, "log10_of_the_prefactor_of_exp(−ΔH/RT)_per_s": 20.0}}, "300 °C": {"log10_of_the_rate_per_s": {"ωB97M-V": 0.8, "PBE0-D3(BJ)": 1.9, "r²SCAN-D4": 1.1, "ωB97M(2)": 0.7, "CCSD(T)": 0.6}, "spread_across_methods_in_powers_of_ten": 1.3, "in_ωB97M-V": {"set_by": "the products' parting", "ΔH_kJ_per_mol": 209, "log10_of_the_prefactor_of_exp(−ΔH/RT)_per_s": 19.9}}, "400 °C": {"log10_of_the_rate_per_s": {"ωB97M-V": 3.7, "PBE0-D3(BJ)": 4.6, "r²SCAN-D4": 4.0, "ωB97M(2)": 3.6, "CCSD(T)": 3.5}, "spread_across_methods_in_powers_of_ten": 1.1, "in_ωB97M-V": {"set_by": "the products' parting", "ΔH_kJ_per_mol": 207, "log10_of_the_prefactor_of_exp(−ΔH/RT)_per_s": 19.8}}}, "species": [{"species": "[InH2(OEt)]2", "name": "ethoxodihydridoindium dimer", "formula": "C4H14In2O2", "spin": "singlet", "starts_relaxed": {"by the learned potential": 64, "by DFT, until clearly higher": 4}, "in_PBE0-D3(BJ)": {"bonds_to_the_centre": [{"ligand": "H", "count": 4, "distances_Å": {"In–H": 1.716}, "bond_order": 0.91, "relaxed_force_constant_N_per_m": 193, "ligand's_intrinsic_charge_e": -0.18}, {"ligand": "OEt", "count": 2, "binds": "bridging", "distances_Å": {"In–O": [2.158, 2.159]}, "sum_of_those_bonds'_orders": 0.88, "ligand's_intrinsic_charge_e": -0.43}], "angles_degrees": {"H–In–H": [135], "H–In–O": [105, 109, 111], "O–In–O": [79]}, "distance_between_the_centres_Å": 3.333, "bond_order_between_the_centres": 0.03, "centre's_charge_e": {"intrinsic": 0.79, "Bader": 1.39}, "dipole_moment_D": 0.04, "highest_filled_level_eV": -7.47, "orbital_gap_eV": 6.84, "zero_point_energy_kJ_per_mol": 435.3, "entropy_at_298_K_J_per_mol_K": 498, "strongest_harmonic_infrared_bands_[cm⁻¹,km/mol]": [[528, 366], [579, 422], [1099, 230], [1126, 184], [1842, 453]], "atoms_Å": "In 0.000 0.000 0.000; H -1.238 -0.015 -1.188; H 1.552 0.718 0.118; C 0.631 -3.264 -1.202; C -0.339 -3.096 -0.057; O 0.036 -2.014 0.773; H 1.644 -3.420 -0.829; H 0.352 -4.119 -1.822; H 0.634 -2.380 -1.846; H -1.356 -2.946 -0.445; H -0.360 -4.014 0.542; In -0.884 -1.734 2.706; H 0.337 -1.734 3.911; H -2.440 -2.439 2.562; C -1.464 1.548 3.918; C -0.494 1.354 2.776; O -0.898 0.285 1.943; H -2.470 1.737 3.541; H -1.161 2.391 4.542; H -1.497 0.662 4.558; H 0.516 1.174 3.168; H -0.444 2.272 2.179"}}, {"species": "InH2(OEt)", "name": "ethoxodihydridoindium", "formula": "C2H7InO", "spin": "singlet", "starts_relaxed": {"by the learned potential": 32, "by DFT, until clearly higher": 3}, "in_PBE0-D3(BJ)": {"bonds_to_the_centre": [{"ligand": "H", "count": 1, "distances_Å": {"In–H": 1.715}, "bond_order": 0.91, "relaxed_force_constant_N_per_m": 193, "ligand's_intrinsic_charge_e": -0.18}, {"ligand": "H", "count": 1, "distances_Å": {"In–H": 1.704}, "bond_order": 0.93, "relaxed_force_constant_N_per_m": 203, "ligand's_intrinsic_charge_e": -0.17}, {"ligand": "OEt", "count": 1, "distances_Å": {"In–O": 1.989}, "bond_order": 0.8, "relaxed_force_constant_N_per_m": 287, "ligand's_intrinsic_charge_e": -0.49}], "angles_degrees": {"H–In–H": [136], "H–In–O": [112]}, "centre's_charge_e": {"intrinsic": 0.84, "Bader": 1.32}, "dipole_moment_D": 1.55, "highest_filled_level_eV": -7.35, "orbital_gap_eV": 5.8, "zero_point_energy_kJ_per_mol": 213.7, "entropy_at_298_K_J_per_mol_K": 352, "strongest_harmonic_infrared_bands_[cm⁻¹,km/mol]": [[531, 318], [1144, 171], [1833, 110], [1876, 169], [2958, 70]], "atoms_Å": "In 0.000 0.000 0.000; H 0.011 1.641 0.498; H -1.056 -1.005 -0.883; C 2.530 -0.860 2.811; C 2.632 -0.392 1.374; O 1.638 -0.972 0.573; H 3.345 -0.452 3.414; H 2.574 -1.949 2.858; H 1.584 -0.539 3.255; H 2.594 0.708 1.348; H 3.611 -0.678 0.967"}}], "notes_on_the_results": {"remarks": ["The dimer is bridged by 2 OEt."]}, "run_times": ["search over shapes, conformers and spins, with the learned potential OrbMol-v2, 2 runs (11 to 22 atoms): 43 to 290 s each on 4 vCPUs (AMD EPYC).", "PBE0-D3(BJ) relaxations and vibrations, in the DFT code (22 atoms): 671 s on 8 vCPUs (AMD EPYC).", "single points in four functionals, with PBE0's charges and bond orders, in the DFT code (22 atoms): 213 s on 8 vCPUs (AMD EPYC).", "PBE0-D3(BJ) relaxations and vibrations, in the DFT code (11 atoms): 220 s on 4 vCPUs (AMD EPYC).", "single points in four functionals, with PBE0's charges and bond orders, in the DFT code (11 atoms): 85 s on 4 vCPUs (AMD EPYC).", "PBE0 single points without and with spin–orbit coupling, in the DFT code (22 atoms): 19 s on 8 vCPUs (AMD EPYC).", "CCSD(T) in a triple-zeta basis, and MP2 in a quadruple-zeta one, in the DFT code (22 atoms): 21 s on one H200.", "PBE0 single points without and with spin–orbit coupling, in the DFT code (11 atoms): 9 s on 4 vCPUs (Intel Xeon).", "CCSD(T) in a triple-zeta basis, and MP2 in a quadruple-zeta one, in the DFT code (11 atoms): 34 s on 16 vCPUs (AMD EPYC)."]}